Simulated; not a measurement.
{"formula": "Sr4TiRuO8", "space_group": "Cmmm", "property": "effective masses", "method": {"name": "r²SCAN without spin–orbit coupling or phonons, as the bare bands' conductivity masses, averaged over each edge's carriers at 300 K", "program": "The DFT code and BoltzTraP2 26.3.1", "known_error": "We have no test on magnets or on bands as narrow as its electrons', whose masses depend strongly on the functional, and whose real carriers often hop as small polarons."}, "notes": ["A carrier's mass is the harmonic mean over directions.", "The distance to the next band is the least at one k-point, among the states within 0.1 eV of the edge.", "The moments are held in their order, which a real crystal may have lost at 300 K. Another order, even of nearly the same energy, can halve or double a heavy mass.", "Values are capped at 50 mₑ. A heavier mass is only rough, and the interpolation's noise can make it far too light.", "The remaining notes are on the crystal's structure and ground state.", "r²SCAN can choose the wrong magnetic order, or give one to a crystal that really has none."], "caution": "Some of these results are doubtful; see the notes after them.", "structure": {"cell": {"a": 5.558, "b": 12.453, "c": 5.553}, "sites": [["Sr", "4i", 0, 0.3568, 0], ["Sr", "4j", 0, 0.1423, 0.5], ["Ti", "2a", 0, 0, 0], ["Ru", "2c", 0.5, 0, 0.5], ["O", "4i", 0, 0.1596, 0], ["O", "4j", 0, 0.3414, 0.5], ["O", "8o", 0.2461, 0, 0.2472]], "relaxed_in": "r²SCAN", "starting_structure": "a calculated one, made by putting other elements into a structure from the Materials Project or the Crystallography Open Database and relaxing it with the learned potential PET-OMat"}, "values": {"electron_mass_mₑ": "over 50", "electron_masses_by_direction_mₑ": {"along a": 34, "along c": 34, "along b": "over 50"}, "electron_density_of_states_mass_mₑ": 34, "effective_density_of_conduction_states_at_300_K_per_cm3": 5e+21, "distance_to_the_next_conduction_band_of_its_spin_eV": 0.0, "hole_mass_mₑ": 1.9, "hole_masses_by_direction_mₑ": {"along a": 1.2, "along c": 1.3, "along b": "over 50"}, "hole_density_of_states_mass_mₑ": 2.7, "effective_density_of_valence_states_at_300_K_per_cm3": 1.1e+20, "distance_to_the_next_valence_band_of_its_spin_eV": 0.58}, "ground_state": {"method": "r²SCAN", "program": "dft", "energy_above_hull_meV_per_atom": 0, "magnetic_order": "antiferromagnetic"}, "notes_on_the_results": {"notes": ["Electrons: 34.2 mₑ along a, 34.4 along c and 1100 along b, with a harmonic mean of 51. Their density-of-states mass, with all bands and valleys, is 34.1 mₑ. At the edge's own wavevector, the next band of its spin lies 0.01 eV higher. Among the states within 0.1 eV of the edge, that vertical distance falls to zero.", "Holes: 1.24 mₑ along a, 1.27 along c and 10000 along b, with a harmonic mean of 1.89. Their density-of-states mass, with all bands and valleys, is 2.66 mₑ. At the edge's own wavevector, the next band of its spin lies 0.59 eV lower. Among the states within 0.1 eV of the edge, that vertical distance falls to about 0.58 eV.", "The gap of these bands, 0.17 eV, is well under HSE06's, 1.62, but HSE06 can overstate the gaps of such compounds, so either may be the nearer.", "The real crystal may be a metal, without these band edges.", "The magnetic cell is twice as large as the crystal's primitive cell. That folds the bands, so the next band can be the same one, brought from another wavevector.", "The remaining notes are on the crystal's structure and ground state.", "Without a U, the gap in r²SCAN of a compound with moments on an open d shell can be several times too narrow.", "The ground state leaves out spin–orbit coupling, which is strong on Ru, and can change or remove the moments, and with them the order and any gap."]}, "run_times": {"this_property": ["r²SCAN single point with band energies, 6 runs (28 atoms, 252 k-points, spin-polarised): from 24 s (bands at 1 k-point) to 97 s (bands at 320 k-points) on 16 vCPUs (AMD EPYC), summing to 5.3 min.", "BoltzTraP2, band interpolation and Boltzmann transport (28 atoms, 6 bands, 215 irreducible k-points): 4 s on 4 vCPUs (AMD EPYC).", "Together these used 86 vCPU-minutes."]}}